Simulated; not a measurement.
{"formula": "IrCu3", "space_group": "R-3m", "property": "orbital make-up of the electronic states", "method": {"name": "r²SCAN, with Löwdin's projections of the states", "program": "our DFT code", "known_error": "In our tests on 61 crystals, our DFT code and VASP agreed within 0.05 eV on a centre and 1 point on a share nine times in ten, but another choice of orbitals often changes a share by 10 to 60% of itself, and typically moves a centre by 0.1 eV, or by 0.3 for an early metal's d and 0.7 for a metal's p."}, "notes": ["Our DFT code projects the states on free atoms' orbitals, made orthogonal by Löwdin's method, and our own script averages over energy, so counts and shares are approximate.", "A shell's centre is the mean energy of the middle 80% of its filled states, over all its element's atoms, and its marks are the means around their 10% and 90% points. Its count includes its share of the bonds, so a formally empty shell has one too.", "Energies are from the Fermi level, and states are counted down to −12 eV. A shell may have gaps between its marks, so its centre is a mean and needn't be a level. Weight in a distant band can pull a mark far out, and the centre too.", "Densities of states are of both spins, and are converged to about 5%, except beside narrow peaks and in dips. Those at the Fermi level are averaged over about 0.1 eV, so beside a steep edge they take in its tail.", "The rest of the states lies in shells that aren't named, such as most elements' outer s, or in no orbital, as between the atoms. Most metals' empty p shells aren't projected on, so their neighbours' counts and shares take in part of that weight.", "These states are calculated without spin–orbit coupling, which would split Ir 5d."], "structure": {"cell": {"a": 2.623, "c": 25.014}, "sites": [["Ir", "3a", 0, 0, 0], ["Cu", "3b", 0, 0, 0.5], ["Cu", "6c", 0, 0, 0.2469]], "relaxed_in": "r²SCAN", "starting_structure": "a calculated one from the Alexandria database"}, "values": {"filled_shells": {"Ir 5d": {"electrons_per_atom": 8.0, "centre_eV": -3.44, "lower_mark_eV": -6.3, "upper_mark_eV": -0.6}, "Cu 3d": {"electrons_per_atom": 9.8, "centre_eV": -2.83, "lower_mark_eV": -4.4, "upper_mark_eV": -1.6}}, "states_at_the_fermi_level_per_eV_per_atom": 0.51, "mean_states_per_eV_per_atom_in_ranges_from_the_fermi_level": {"−1.5 to 0 eV": 0.82, "−0.3 to 0 eV": 0.53, "0 to 0.3 eV": 0.55, "0 to 1.5 eV": 0.36}, "shares_at_the_fermi_level_percent": {"Ir 5d": 59, "Cu 3d": 20, "the rest": 21}, "states_at_the_fermi_level_per_eV_per_atom_of_its_element": {"Ir 5d": 1.2, "Cu 3d": 0.13}}, "ground_state": {"method": "r²SCAN", "program": "our DFT code", "energy_above_hull_meV_per_atom": 53, "magnetic_order": "none"}, "notes_on_the_results": {"notes": ["Within 1.5 eV of the Fermi level the density of states, per eV and atom and averaged over about 0.1 eV, is highest (1.61) at the lower end of that range. Within 1.5 eV of the Fermi level it is lowest (0.28) at +1.15 eV.", "The remaining notes are on the crystal's structure and ground state.", "Another structure of this formula, one from Alexandria in space group Pnma, lies 22 meV per atom below the crystal."]}, "run_times": {"this_property": ["Our DFT code, r²SCAN single point with density of states (4 atoms, 16×16×16 k-mesh, 29×29×29 k-mesh for the density of states): 42 s on 16 vCPUs (Intel Xeon)."]}}